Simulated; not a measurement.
{"formula": "LuZnSn2", "space_group": "P4/nmm", "property": "phonon-limited electrical resistivity", "method": {"name": "Harmonic phonons and their coupling to the electrons by linear response in r²SCAN, without spin–orbit coupling, and then the Boltzmann equation, whose result our own script scales to the converged plasma energy", "program": "dft", "known_error": "In our tests it gave 0.35 to 1.6 times the measured resistivities of 37 compounds, and typically 0.85 times."}, "notes": ["The mesh of phonons stands for a supercell 12 Å wide. The electrons' smearing of 0.4 eV, with which the phonons were calculated, can hide a weak charge-density wave. For the sums over the Fermi surface, the phonons and their coupling were interpolated onto a much denser mesh.", "The resistivity that is given without an axis is the inverse of the conductivity's mean over directions, the mean free path is a mean too, and the plasma energy a root mean square.", "In our tests on 20 superconductors, λ in r²SCAN was typically 1.5 times the value inferred from experiment.", "The remaining notes are on the crystal's structure and ground state.", "r²SCAN puts grey tin, the reference for Sn, about 0.1 eV per atom too far below white tin, the metal (against the real difference in Mehl et al., arXiv:2010.07168). So a metal's formation energy can be about 0.1 eV too high for each Sn atom, as our fit to measured intermetallics also finds, with a wide scatter. That changes its energy above the hull only where elemental Sn is a competing phase."], "caution": "Some of these results are doubtful; see the notes after them.", "values": {"resistivity_300K_microohm_cm": 26, "resistivity_by_axis_300K_microohm_cm": {"a": 21, "c": 45}, "resistivity_rise_300K_percent_per_K": 0.34, "resistivity_77K_microohm_cm": 5.6, "resistivity_of_8nm_wire_along_best_of_three_axes_300K_microohm_cm": 39, "current_weighted_mean_free_path_300K_nm": 6.0, "drude_lifetime_300K_fs": 6.1, "electronic_thermal_conductivity_by_wiedemann_franz_300K_W_per_m_K": 28, "plasma_energy_eV": 5.6, "plasma_energy_by_axis_eV": {"a": 6.1, "c": 4.4}, "root_mean_square_fermi_speed_1e6_m_per_s": 0.85, "states_of_both_spins_at_fermi_level_per_eV_per_atom": 0.36, "electron_phonon_coupling_lambda": 0.66, "transport_electron_phonon_coupling": 0.68, "phonon_energy_below_which_half_of_the_transport_coupling_lies_meV": 8.1, "phonon_energy_below_which_half_of_the_resistivity_at_77K_lies_meV": 5.5}, "structure": {"origin_choice": 2, "cell": {"a": 4.287, "c": 9.691}, "sites": [["Lu", "2c", 0.25, 0.25, 0.25], ["Zn", "2a", 0.75, 0.25, 0], ["Sn", "2b", 0.75, 0.25, 0.5], ["Sn", "2c", 0.25, 0.25, 0.8156]], "relaxed_in": "r²SCAN", "starting_structure": "a calculated one from the Materials Project"}, "ground_state": {"method": "r²SCAN", "program": "dft", "energy_above_hull_meV_per_atom": 33, "magnetic_order": "none"}, "notes_on_the_results": {"notes": ["In μΩ cm, the resistivity is 1207 times the transport coupling, λ_tr, over the square of the plasma energy in eV, times 0.99 for how fully 300 K excites the phonons, and times 0.99 for the rest: the current favours the states that scatter least, and the bands change within kT of the Fermi level. The rise with temperature and the value at 77 K are by Ziman's formula, which at 77 K lay 10 to 80% above the full Boltzmann equation in our tests.", "The wire is a square one along a, the best of three directions at right angles, whose walls scatter every electron diffusely. Wires in other directions may differ: in our two tests on cubic metals, they gave up to 7% more in NiAl, and about twice as much in ReO₃.", "The mean free path isn't scaled to the converged plasma energy, and its convergence with the mesh for the Fermi surface wasn't checked. With an eighth of the points on the mesh for the Fermi surface, the resistivity comes out 1% lower, and the wire's differs by 1%. The full mesh's density of states is within 3% of the converged one. The phonons' own mesh wasn't refined. At q = (0, 0, 0.5), q = (0.5, 0, 0.5) and q = (0.5, 0.5, 0.5) in the reciprocal axes of the cell that is given, where a distortion would double the primitive cell, the phonons are merely interpolated, so an instability there could be missed."]}, "run_times": {"this_property": ["r²SCAN single point, 2 runs (8 atoms): 7 s (64 k-points) and 13 s (486 k-points) on 4 vCPUs (Intel Xeon).", "r²SCAN relaxation (8 atoms, 216 k-points, 4 steps): 21 s on 4 vCPUs (Intel Xeon).", "r²SCAN DFPT electron–phonon coupling with its ground state, Boltzmann resistivity and Eliashberg equations (8 atoms, 216 k-points, 8-point q-mesh, 4,096-point fine k- and q-mesh): 31 min on 60 vCPUs (Intel Xeon).", "Together these used 31 vCPU-hours."]}}